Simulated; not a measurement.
{"formula": "Rh2GaB2", "space_group": "I4/mmm", "property": "orbital make-up of the electronic states", "method": {"name": "r²SCAN, with Löwdin's projections of the states", "program": "our DFT code", "known_error": "In our tests on 61 crystals, our DFT code and VASP agreed within 0.05 eV on a centre and 1 point on a share nine times in ten, but another choice of orbitals often changes a share by 10 to 60% of itself, and typically moves a centre by 0.1 eV, or by 0.3 for an early metal's d and 0.7 for a metal's p."}, "notes": ["Our DFT code projects the states on free atoms' orbitals, made orthogonal by Löwdin's method, and our own script averages over energy, so counts and shares are approximate.", "A shell's centre is the mean energy of the middle 80% of its filled states, over all its element's atoms, and its marks are the means around their 10% and 90% points. Its count includes its share of the bonds, so a formally empty shell has one too.", "Energies are from the Fermi level, and states are counted down to −12 eV, or −17 for Ga 4s, Ga 4p and B 2p. A shell may have gaps between its marks, so its centre is a mean and needn't be a level. Weight in a distant band can pull a mark far out, and the centre too.", "Densities of states are of both spins, and are converged to about 5%, except beside narrow peaks and in dips. Those at the Fermi level are averaged over about 0.1 eV, so beside a steep edge they take in its tail.", "The rest of the states lies in shells that aren't named, such as most elements' outer s, or in no orbital, as between the atoms. Most metals' empty p shells aren't projected on, so their neighbours' counts and shares take in part of that weight."], "values": {"filled_shells": {"Rh 4d": {"electrons_per_atom": 8.2, "centre_eV": -3.9, "lower_mark_eV": -6.8, "upper_mark_eV": -1.6}, "Ga 4s": {"electrons_per_atom": 1.1, "centre_eV": -7.91, "lower_mark_eV": -9.9, "upper_mark_eV": -3.5}, "Ga 4p": {"electrons_per_atom": 2.1, "centre_eV": -4.5, "lower_mark_eV": -8.8, "upper_mark_eV": -1.3}, "B 2p": {"electrons_per_atom": 2.2, "centre_eV": -5.29, "lower_mark_eV": -10.0, "upper_mark_eV": -1.9}}, "states_at_the_fermi_level_per_eV_per_atom": 0.31, "mean_states_per_eV_per_atom_in_ranges_from_the_fermi_level": {"−1.5 to 0 eV": 0.22, "−0.3 to 0 eV": 0.42, "0 to 0.3 eV": 0.32, "0 to 1.5 eV": 0.3}, "shares_at_the_fermi_level_percent": {"Rh 4d": 59, "Ga 4p": 18, "B 2p": 14, "Ga 4s": 2, "the rest": 8}, "states_at_the_fermi_level_per_eV_per_atom_of_its_element": {"Rh 4d": 0.46, "Ga 4s": 0.025, "Ga 4p": 0.28, "B 2p": 0.11}}, "structure": {"cell": {"a": 3.011, "c": 12.215}, "sites": [["Rh", "4e", 0, 0, 0.3758], ["Ga", "2a", 0, 0, 0], ["B", "4d", 0, 0.5, 0.25]], "relaxed_in": "r²SCAN", "starting_structure": "a calculated one from the Alexandria database"}, "ground_state": {"method": "r²SCAN", "program": "our DFT code", "energy_above_hull_meV_per_atom": 97, "magnetic_order": "none"}, "notes_on_the_results": {"notes": ["Within 1.5 eV of the Fermi level the density of states, per eV and atom and averaged over about 0.1 eV, is highest (0.55) at −0.25 eV. It stays above half of that from −0.42 to +1.13 eV. Within 1.5 eV of the Fermi level it is lowest (0.10) at −1.05 eV."]}, "run_times": {"this_property": ["Our DFT code, r²SCAN single point with density of states (5 atoms, 12×12×12 k-mesh, 22×22×22 k-mesh for the density of states): 13 s on 16 vCPUs (Intel Xeon)."]}}